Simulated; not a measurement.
{"formula": "Nb2Si", "space_group": "Pnma", "property": "surface energy and work function", "of": {"face": "(1 0 0)", "termination": "half a plane of Si, with Nb at 0.76 Å beneath it as cut"}, "method": {"name": "r²SCAN on a slab", "program": "dft", "known_error": "In our r²SCAN tests, work functions were 0.2 eV too low on average and up to 0.7 (37 faces of 16 crystals), and five elements' mean surface energies within 21% of measurement; compounds' are untested."}, "notes": ["The surface stress is rough: in our test on one face of a metal, it went from 0.8 to 1.9 N/m with the mesh and the thickness.", "The cut leaves half of one plane on each side, and a face that ends in a whole plane can have very different values.", "The cut breaks 27.3 Nb–Si (2.59 to 2.95 Å) and 20.5 Nb–Nb (2.92 to 3.35 Å) bonds per nm², for the two new faces together.", "The slab is bare and stoichiometric. A learned potential (PET-OMat) chose its cut and starting positions, from which r²SCAN relaxed it. A reconstruction may have been missed, and no other thickness was tried."], "structure": {"cell": {"a": 6.756, "b": 3.504, "c": 8.362}, "sites": [["Nb", "4c", 0.0428, 0.25, 0.1702], ["Nb", "4c", 0.1383, 0.25, 0.5625], ["Si", "4c", 0.2487, 0.25, 0.8596]], "relaxed_in": "r²SCAN", "starting_structure": "a calculated one from the Open Quantum Materials Database", "slab": {"atoms": 24, "thickness_A": 13.5, "surface_cell": {"a": 3.5, "b": 8.36, "gamma": 90.0}}}, "values": {"surface_energy_J_per_m2": 2.69, "work_function_eV": 4.56, "tensile_surface_stress_averaged_over_directions_N_per_m": 3.6, "outer_atoms_move_out_from_slab_middle_A": {"Si": -0.12}}, "ground_state": {"method": "r²SCAN", "program": "dft", "energy_above_hull_meV_per_atom": 10, "magnetic_order": "none"}, "notes_on_the_results": {"notes": ["Another cut of this face gives 2.85 J/m², as the mean of its two sides."]}, "run_times": {"this_property": ["The learned potential PET-OMat, first guess at the structure, which DFT may not use (12 atoms): 14 s on 4 vCPUs (AMD EPYC).", "The learned potential PET-OMat, screening and relaxations of candidate slabs, 3 runs (at most 112 atoms): from 31 s (1 face) to 3.1 min (14 faces) on 16 vCPUs (AMD EPYC), summing to 4.3 min.", "r²SCAN relaxation in a fixed cell, 4 runs (cell with vacuum): from 19 s (24 atoms, 55 k-points, 6 steps) to 77 s (60 atoms, 20 k-points, 6 steps) on 16 vCPUs (AMD EPYC), summing to 2.8 min.", "r²SCAN single point, 7 runs: from 15 s (12 atoms, 1,120 k-points) to 70 s (60 atoms, 42 k-points, cell with vacuum) on 16 vCPUs (AMD EPYC), summing to 3.5 min.", "Together these used 2.8 vCPU-hours.", "These runs were for 4 cuts of its faces together."]}}